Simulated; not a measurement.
{"what": "The least recoil energy that knocks Pd off a surface, as in sputtering and in the ion step of plasma atomic layer etching", "surface": "bare Pd(100)", "kick": "It's given to the Pd atom, along the outward normal.", "series": "Other records change the material, its ending, the modifier, its coverage, the kicked atoms or the angle.", "method": "Born–Oppenheimer molecular dynamics in plane-wave PAW DFT, with r²SCAN in VASP, a cutoff of 400 eV and no dipole correction. It has a shifted 2×2 mesh, Gaussian smearing of 0.2 eV, whose free energy it follows, and the PAW file Pd.", "search": "The kicked atoms are given one common velocity, and the rest start still, at 0 K. Velocity Verlet moves them on VASP's forces, with no thermostat and a time step that keeps each move under about 0.1 Å. As bonds stretch, the electrons are solved again from spin-polarised starts, and a lower state is taken. A trial near the threshold then goes back to about where that state became the lower. The energy that it still gains is added to the outward motion of the kicked atoms and their ligands. A trial ends once the leading atom has turned back, or has come clear, with whatever it carries, by 2.5 Å more than the covalent radii's sum and at least 4 Å, or by 0.8 Å less once it's over the whole slab and pulled by under 0.2 eV/Å. One that does neither in 1.6 ps or 700 steps, or that nears the slab's next image, counts as not leaving. One that is clear counts as leaving if it has energy to spare. That is its kinetic energy along the normal, less the binding that remains and the numerical drift of the total energy, of which a hot molecule, or one with atoms that weren't kicked, is charged only its rise's share. The binding comes from the slab and the fragment calculated apart, each neutral and as it stands. Kicks are tried until one that takes it off and one that doesn't lie within 6%. That assumes that a stronger kick never does less, which can fail where the atom runs into others or can take them with it. Where that seemed likely, a weaker kick was tried too.", "limits": "This is one site and one direction, and counts only the first flight. What leaves is taken to be neutral, and the electrons stay in their lowest state that was found. Their total spin is free to change, which a real flight may be too quick for, and would then cost more. There are no vibrations, which would spread the threshold, and no spin–orbit coupling, which would lower it for a heavy open-shell atom. It isn't the ion energy at which sputtering begins, since an ion passes on only part of its energy, and that has to be turned outwards.", "check_against_measurements": "Three thresholds in r²SCAN were checked against electron-beam damage. A threshold's largest part is the energy to free an atom, which was checked by 24 elements' cohesive energies, without zero-point or spin–orbit terms. In r²SCAN those are a mean of 0.36 eV (6%) off, and the differences between elements 0.51 eV (25%), of which 94% have the right sign. The three thresholds meet the marks that were set beforehand, but those differences miss theirs, of 20%, so a comparison between elemental solids is rough. Pd's own cohesive energy is 4.17 eV, 7.1% over the measured one (Kittel, 2005).", "slab": "Pd₈₀, over 121 Å². The slab was cut from the bulk crystal, with 5 atomic layers. The lowest 2 are held at the bulk's places. Its lattice is r²SCAN+rVV10's, from our DFT code. Its free atoms were relaxed in r²SCAN in VASP, to a largest force of 0.03 eV/Å. The relaxation was local, and in this one cell, so it can miss a reconstruction of the real face.", "threshold_in_r²SCAN": {"eV": 5.23, "between_eV": [5.143, 5.426], "found": "where the spare energy vanishes, by interpolation", "the_Pd_leaves_just_above_it_as": "Pd", "ratio_to_the_frozen_removal_energy": 1.07}, "doubts": ["Some of these results are doubtful; see the notes after them."], "the_kicked_atoms": {"about": "In r²SCAN, before the kick. Bonds are judged by distance, up to 1.25 times the covalent radii's sum, but none is counted between a compound's cations, and only one for an H on a non-metal. Bader's charges scatter by about 0.1 e between like atoms.", "kicked_mass_Da": 106.4, "depth_of_the_Pd_under_the_highest_atom_Å": 0.0, "bonds_to_the_rest_Å": {"Pd–Pd": [2.75, 2.75, 2.75, 2.75, 2.75, 2.75, 2.75, 2.76]}, "Bader_charges_e": {"the_kicked_Pd": -0.03, "mean_of_the_atoms_that_hold_it": {"Pd": 0.0}}, "the_slab's_moment_μB": 27.27}, "frozen_removal_energy": {"about": "The energy to take the kicked atoms far away with every atom frozen, theirs and the slab's, as single points on the r²SCAN structure. The slab and the free atoms are each neutral, and each the lowest that a few starting spins led to. The other methods start from r²SCAN's electronic states, and only rVV10 has long-range dispersion. Nothing relaxes, so it's more than a desorption energy.", "eV": {"r²SCAN": 4.87, "r²SCAN+rVV10": 5.25, "PBEsol": 5.29, "RPBE": 3.6}, "the_methods": "agree that it costs energy", "spread_eV": 1.69, "spread_%_of_r²SCAN's": 34.7, "moments_in_r²SCAN_μB": {"free Pd": 0, "the slab that is left": 27.59}, "note": "The slab that is left has 0.0 μB in PBEsol and 0.0 μB in RPBE."}, "trials_in_r²SCAN": [{"kick_eV": 5.143, "outcome": "Pd comes clear, but would fall back", "after_fs": 287, "steps_calculated": 60, "highest_rise_Å": 4.17, "kinetic_energy_along_the_normal_eV": 0.15, "binding_that_remains_eV": 0.25, "spare_eV": -0.08, "drift_of_the_total_energy_%_of_the_kick": -0.2}, {"kick_eV": 5.426, "outcome": "Pd leaves", "after_fs": 245, "steps_calculated": 54, "highest_rise_Å": 4.26, "kinetic_energy_along_the_normal_eV": 0.44, "binding_that_remains_eV": 0.24, "spare_eV": 0.2, "drift_of_the_total_energy_%_of_the_kick": -0.1}, {"kick_eV": 7.115, "outcome": "Pd leaves", "after_fs": 168, "steps_calculated": 50, "highest_rise_Å": 4.39, "kinetic_energy_along_the_normal_eV": 2.16, "binding_that_remains_eV": 0.22, "spare_eV": 1.99, "drift_of_the_total_energy_%_of_the_kick": -0.8}], "the_slowest_flight_that_left": {"about": "In r²SCAN, after the kick of 5.426 eV. The rise, the kinetic energy and the pull are along the normal, for the centre of mass of the kicked atoms with any ligands that hung on them, less any that have broken away. Their moment is that within the PAW spheres, which hold only part of it.", "columns": ["fs", "rise_Å", "kinetic_energy_eV", "the_cell's_potential_energy_eV", "pull_back_eV_per_Å", "moment_μB"], "rows": [[16.84, 0.52, 4.99, 0.44, 1.33, 0.14], [35.42, 1.06, 4.19, 1.2, 1.59, 0.16], [52.36, 1.5, 3.45, 1.9, 1.74, 0.22], [75.34, 2.03, 2.52, 2.8, 1.7, 0.23], [102.78, 2.57, 1.68, 3.63, 1.38, 0.21], [130.54, 3.01, 1.16, 4.18, 1.01, 0.19], [172.54, 3.55, 0.72, 4.65, 0.62, 0.16], [220.54, 4.04, 0.49, 4.78, 0.33, 0.14]], "hardest_pull_eV_per_Å": 1.78, "at_a_rise_of_Å": 1.68, "as_Pd_comes_clear": {"angle_from_the_normal_deg": 0, "kinetic_energy_of_its_sideways_motion_eV": 0.0, "kinetic_energy_of_the_slab_eV": 0.24, "largest_move_of_an_atom_of_the_slab_Å": 0.11}}, "least_energy_of_a_particle_that_could_give_the_kick": {"about": "By the kinematics of one elastic head-on collision, from the r²SCAN threshold. They hold only for one direct hit from behind the atom, as by an electron that has crossed a thin foil, and aren't thresholds for a plasma's ions.", "an_ion_eV": {"He": 37.4, "Ne": 9.75, "Ar": 6.58, "Kr": 5.3, "Xe": 5.28}, "an_electron_keV": 210.0}, "tests_of_the_method": {"The frozen removal energy in r²SCAN on a Γ-centred 3×3 mesh": {"eV": 4.86, "difference_eV": 0.0, "difference_%": -0.1}}, "structure": {"about": "In Å, with atoms counted from 0.", "cell": [[11.004, 0.0, 0.0], [0.0, 11.004, 0.0], [0.0, 0.0, 21.8]], "symbols": ["Pd", "Pd", "Pd", "Pd", "Pd", "Pd", "Pd", "Pd", "Pd", "Pd", "Pd", "Pd", "Pd", "Pd", "Pd", "Pd", "Pd", "Pd", "Pd", "Pd", "Pd", "Pd", "Pd", "Pd", "Pd", "Pd", "Pd", "Pd", "Pd", "Pd", "Pd", "Pd", "Pd", "Pd", "Pd", "Pd", "Pd", "Pd", "Pd", "Pd", "Pd", "Pd", "Pd", "Pd", "Pd", "Pd", "Pd", "Pd", "Pd", "Pd", "Pd", "Pd", "Pd", "Pd", "Pd", "Pd", "Pd", "Pd", "Pd", "Pd", "Pd", "Pd", "Pd", "Pd", "Pd", "Pd", "Pd", "Pd", "Pd", "Pd", "Pd", "Pd", "Pd", "Pd", "Pd", "Pd", "Pd", "Pd", "Pd", "Pd"], "positions": [[1.376, 1.376, 2.0], [1.376, 4.126, 2.0], [1.376, 6.877, 2.0], [1.376, 9.628, 2.0], [4.126, 1.376, 2.0], [4.126, 4.126, 2.0], [4.126, 6.877, 2.0], [4.126, 9.628, 2.0], [6.877, 1.376, 2.0], [6.877, 4.126, 2.0], [6.877, 6.877, 2.0], [6.877, 9.628, 2.0], [9.628, 1.376, 2.0], [9.628, 4.126, 2.0], [9.628, 6.877, 2.0], [9.628, 9.628, 2.0], [2.751, 2.751, 3.945], [2.751, 5.502, 3.945], [2.751, 8.253, 3.945], [2.751, 0.0, 3.945], [5.502, 2.751, 3.945], [5.502, 5.502, 3.945], [5.502, 8.253, 3.945], [5.502, 0.0, 3.945], [8.253, 2.751, 3.945], [8.253, 5.502, 3.945], [8.253, 8.253, 3.945], [8.253, 0.0, 3.945], [0.0, 2.751, 3.945], [0.0, 5.502, 3.945], [0.0, 8.253, 3.945], [0.0, 0.0, 3.945], [4.127, 4.127, 5.912], [4.127, 6.877, 5.912], [4.127, 9.629, 5.912], [4.127, 1.375, 5.912], [6.877, 4.127, 5.912], [6.877, 6.877, 5.912], [6.877, 9.629, 5.912], [6.877, 1.375, 5.912], [9.629, 4.127, 5.912], [9.629, 6.877, 5.912], [9.629, 9.629, 5.912], [9.629, 1.375, 5.912], [1.375, 4.127, 5.912], [1.375, 6.877, 5.912], [1.375, 9.629, 5.912], [1.375, 1.375, 5.912], [5.502, 5.502, 7.881], [5.502, 8.253, 7.881], [5.502, 0.0, 7.881], [5.502, 2.751, 7.881], [8.253, 5.502, 7.88], [8.253, 8.253, 7.876], [8.253, 0.0, 7.881], [8.253, 2.751, 7.876], [0.0, 5.502, 7.88], [0.0, 8.253, 7.881], [0.0, 0.0, 7.881], [0.0, 2.751, 7.88], [2.751, 5.502, 7.88], [2.751, 8.253, 7.876], [2.751, 0.0, 7.881], [2.751, 2.751, 7.876], [6.878, 6.878, 9.831], [6.878, 9.627, 9.831], [6.878, 1.376, 9.831], [6.878, 4.125, 9.831], [9.627, 6.878, 9.831], [9.627, 9.627, 9.831], [9.627, 1.376, 9.831], [9.627, 4.125, 9.83], [1.376, 6.878, 9.831], [1.376, 9.627, 9.831], [1.376, 1.376, 9.831], [1.376, 4.125, 9.831], [4.125, 6.878, 9.831], [4.125, 9.627, 9.831], [4.125, 1.376, 9.831], [4.125, 4.125, 9.831]], "held_atoms": [0, 1, 2, 3, 4, 5, 6, 7, 8, 9, 10, 11, 12, 13, 14, 15, 16, 17, 18, 19, 20, 21, 22, 23, 24, 25, 26, 27, 28, 29, 30, 31], "kicked_atoms": [64], "direction_of_the_kick": [0, 0, 1], "moves_of_over_0.2_Å_by_the_end_of_the_trial_at_5.426_eV": {"Pd 64": [0.0, 0.0, 4.26]}}, "notes_on_the_results": {"doubts": ["r²SCAN gives this metal's slab magnetic moments, which the real one probably lacks."]}, "run_times": ["r²SCAN relaxation in VASP (80 atoms): 2,535 s on 32 vCPUs (AMD EPYC).", "single point in VASP (r²SCAN), 7 runs (79 to 80 atoms): 638 to 2,607 s each on 32 vCPUs (AMD EPYC, Intel Xeon).", "single points of a free atom or molecule in VASP, in several spin states (r²SCAN) (1 atoms): 230 s on 16 vCPUs (AMD EPYC).", "a leg of a r²SCAN trajectory in VASP, 13 runs (80 atoms): 3,473 to 5,696 s each on 32 vCPUs (AMD EPYC, Intel Xeon).", "single points in VASP (r²SCAN, r²SCAN+rVV10, PBEsol, RPBE), 2 runs (79 to 80 atoms): 1,401 to 2,501 s each on 32 vCPUs (AMD EPYC).", "single points of a free atom or molecule in VASP, in several spin states (r²SCAN, r²SCAN+rVV10, PBEsol, RPBE) (1 atoms): 340 s on 16 vCPUs (AMD EPYC).", "r²SCAN single point in VASP, with Bader's charges by critic2 (80 atoms): 1,501 s on 32 vCPUs (Intel Xeon)."]}